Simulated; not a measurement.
{"formula": "IrAs2", "space_group": "P2_1/c", "property": "the gap in a hybrid made for molecules, with unscreened exchange at long range", "method": {"name": "a long-range corrected hybrid, starting from the crystal as relaxed in r²SCAN", "program": "dft", "settings": {"hybrid": "LC-wPBE"}, "run_in": "LC-ωPBE", "as_run": ["The DFT code calculated the crystal as relaxed in r²SCAN, with no atom moved, in LC-ωPBE, which has no exact exchange at short range and 100% at long range, on PBE."], "in_general": "CAM-B3LYP (Yanai et al., 2004) and LC-ωPBE (Vydrov and Scuseria, 2006) lack a crystal's screening. Spin–orbit coupling and zero-point motion are left out. Allowing for those, in our tests CAM-B3LYP's gaps were 1 to 3 eV too wide in semiconductors and main-group oxides, and LC-ωPBE's 4 to 5, reaching 5 and 7 with partly filled d shells. CAM-B3LYP was within about 1 eV in alkali halides and alkaline-earth fluorides. The DFT code gives the levels and the moments. Our own scripts find the band edges, taking levels between the k-mesh's points from a like hybrid of shorter range."}, "notes": ["The DFT code calculated the crystal as relaxed in r²SCAN, with no atom moved, in LC-ωPBE, which has no exact exchange at short range and 100% at long range, on PBE."], "structure": {"cell": {"a": 6.09, "b": 6.097, "c": 6.189, "beta": 112.89}, "sites": [["Ir", "4e", 0.2275, 0.0004, 0.2085], ["As", "4e", 0.1616, 0.1291, 0.8161], ["As", "4e", 0.3456, 0.6256, 0.1265]], "relaxed_in": "r²SCAN", "starting_structure": "a measured one from the Crystallography Open Database"}, "values": {"band_gap_by_LC-ωPBE_in_eV": 5.49}, "notes_on_the_results": {"notes": ["Band gap (LC-ωPBE): 5.49 eV, indirect, from the zone-boundary point k = (0.5, 0.5, −0.5) to Γ. The least direct gap is 5.82 eV, at the zone-boundary point k = (0.5, 0.5, −0.5). r²SCAN's own gap is 0.91 eV, from the zone-boundary point k = (0.5, 0, 0) to Γ, and its least direct gap is 1.20 eV. Here k is in the reciprocal axes of the conventional cell."]}, "run_times": {"this_calculation": ["LC-ωPBE single point (12 atoms, 72 k-points): 2.1 min on 16 vCPUs (AMD EPYC).", "The DFT code, double-range-separated hybrid single point with band energies (12 atoms, 72 k-points, bands at 8 k-points): 3.7 min on 16 vCPUs (Intel Xeon).", "Together these used 93 vCPU-minutes."]}}